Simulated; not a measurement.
{"formula": "YTa2N4", "space_group": "Cmcm", "property": "optical response and colour of a metal", "method": {"name": "r²SCAN", "program": "dft", "known_error": "In our tests on 21 metals, its reflectance near 633 nm missed the measured one by 4 percentage points in the median, but by 19 to 28 in copper, TiN and AuAl₂, and in an earlier test by 38 in VN."}, "notes": ["The spectrum is that of independent particles, without local fields or spin–orbit coupling. The free electrons' damping isn't calculated, but taken as 0.1 eV. The transitions between bands are smeared by 0.1 eV, and their lifetimes, which would smooth peaks and dips, are left out.", "A reflectance is a flat surface's at normal incidence, and the colour is that of its mirror reflection in daylight. They and ε are means over polarisations. The film is free-standing and has that mean ε, and the sunlight is AM1.5G. The sphere is far smaller than the wavelength, and a value for a range is a mean over photon energy. The dip is the lowest clear local minimum from 390 to 750 nm, and its place is only rough.", "The lowest plasmon is taken as the first energy at which ε₁ rises through zero with an ε₂ under 2, or under 5 if that zero is sharp. The strongest peak of energy loss can lie far higher. Over 8 eV ε₁ often grazes zero, so the plasmon can be many eV wide, and another zero could have counted. Its energy hasn't been tested against measurement."], "values": {"unscreened_plasma_energy_of_free_electrons_eV": 2.81, "least_unscreened_plasma_energy_over_polarisations_eV": 1.4, "polarisation_of_plasmon_and_onset": "along a", "lowest_plasmon_eV": 15.37, "interband_onset_eV": null, "reflectance_percent": {"450 nm": 27, "550 nm": 29, "633 nm": 27, "650 nm": 27}, "permittivity_at_633_nm": {"ε1": 7.5, "ε2": 6.1}, "dip_in_reflectance": {"wavelength_nm": 630, "reflectance_percent": 27}, "interband_ε2": {"0.5 eV": 1.3, "0.75 eV": 0.82, "1 eV": 1.9, "1.25 eV": 5.8, "1.5 eV": 7.2, "2 eV": 5.9, "3 eV": 6.6, "5 eV": 9.0}, "colour_CIELAB": {"L*": 61, "a*": -3, "b*": -2, "C*": 4}, "sunlight_absorbed_by_an_opaque_piece_percent": 65, "daylight_through_a_10_nm_film_percent": 53, "width_of_hyperbolic_range_eV": 0.59, "absorption_of_a_small_sphere_in_water_um2_per_um3": {"400 to 700 nm": 8.0, "700 to 1350 nm": 8.0}, "mean_interband_ε2_from_800_to_2500_nm": 3.3}, "structure": {"cell": {"a": 3.115, "b": 10.164, "c": 10.323}, "sites": [["Y", "4c", 0, 0.1166, 0.25], ["Ta", "8f", 0, 0.3711, 0.068], ["N", "4a", 0, 0, 0], ["N", "4c", 0, 0.4437, 0.25], ["N", "8f", 0, 0.2681, 0.6119]], "relaxed_in": "r²SCAN", "starting_structure": "a calculated one from the Open Quantum Materials Database"}, "ground_state": {"method": "r²SCAN", "program": "dft", "energy_above_hull_meV_per_atom": 0, "magnetic_order": "none"}, "notes_on_the_results": {"notes": ["The free electrons' plasma energy is 2.81 eV (4.4 along a, 1.6 along b and 1.4 along c). The plasmon is given for light polarised along a, where the crystal conducts best. That polarisation's ε₁ first rises through zero at 1.10 eV, but with an ε₂ of 5.4 that is too damped to count as a plasmon. The lowest zero that is sharp, or has little loss, is the plasmon at 15.37 eV.", "Up to 8 eV, the mean ε₂ of the transitions between bands has local peaks of 8.1 at 1.6 eV, 10 at 3.8 eV and 10 at 4.5 eV. For light polarised along a, the ε₂ of the transitions between bands is already over 1 at 0.3 eV, the lowest energy that is looked at, so no onset is given. But it falls under 1 higher up. Counting only energies below 5 eV, it stays there longest from 0.50 eV, and that stretch ends at 0.98 eV. A clear window, in which it stays under 1 just above the plasmon, is looked for only where the plasmon lies under 5 eV.", "At 633 nm, by axis, ε is 3.8 + 2.3i along a, 12 + 11i along b and 7.0 + 4.9i along c. Depending on the polarisation, it reflects 14% along a, 40% along b and 26% along c, a contrast of 25 points by the unrounded values.", "Between 0.5 and 5 eV, a small sphere of it in water absorbs with its most prominent peak at 1.01 eV, where its cross-section for each volume is 11 μm² per μm³ and ε is −3.8 + 3.3i for the polarisation that absorbs most. By 5 eV that cross-section has risen further, to 40. The sphere's plasmon needs ε₁ near −3.5 and a small ε₂.", "From 0.42 eV to 1.01 eV the crystal is hyperbolic: ε₁ is negative for one polarisation and positive for another, and in both larger in size than ε₂. The loss matters least at 0.72 eV, where ε is −25 + 5.2i along a, 11 + 2.7i along b and 10 + 0.74i along c. Its lower end is set by the positive ε₁, and just beyond it ε is 2.3 + 2.9i along c. Its upper end is set by the negative ε₁, and just beyond it ε is −3.3 + 3.5i along a."]}, "run_times": {"this_property": ["r²SCAN single point with independent-particle optics (14 atoms, 450 k-points, 84 empty bands): 56 min on 4 vCPUs (AMD EPYC)."]}}